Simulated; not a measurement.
{"formula": "TiOCl", "space_group": "Pmmn", "property": "magnetic ground state among collinear orders", "method": {"name": "r²SCAN+U+rVV10 (U = 1.4 eV on Ti)", "program": "dft", "known_error": "On oxides and halides with a U in our tests, it told rightly whether a magnet has a net moment or is an antiferromagnet in 158 of 184, missed measured ordered moments by 0.3 μB on average, and gave an order to 10 of 11 that really have none. Its competing phases and elements may have used one too. Put on one zero, their energies agreed within 0.13 meV per atom in nine of ten, but about one magnetic run in fifty ended in another state."}, "notes": ["The moments are spins alone, and a site's is that within a sphere whose radius is about 0.4 of its atom's shortest bond.", "A U can give moments to a compound with one d electron that really has none, as it does the metal SrVO₃, and VO₂, whose ions really pair."], "caution": "Some of these results are doubtful; see the notes after them.", "structure": {"origin_choice": 2, "cell": {"a": 3.414, "b": 3.774, "c": 7.973}, "sites": [["Ti", "2a", 0.25, 0.25, 0.1204], ["O", "2b", 0.25, 0.75, 0.0549], ["Cl", "2b", 0.25, 0.75, 0.6654]], "relaxed_in": "r²SCAN+U+rVV10 (U = 1.4 eV on Ti)", "starting_structure": "a measured one from the Crystallography Open Database"}, "values": {"magnetic_order": "antiferromagnetic", "kind_of_order_is_decided_in_this_method": true, "net_moment_μB_per_formula_unit": 0.0, "site_moments_μB": {"Ti": [0.68, -0.68]}, "list_of_orders": [{"order": "the ground state's order (spins opposed in half of the Ti–Ti pairs at 3.18 Å, all at 3.46 Å, none at 3.77 Å and half at 6.53 Å)", "energy_meV_per_magnetic_atom": -6.3}, {"order": "spins opposed in half of the Ti–Ti pairs at 3.18 Å, all at 3.46 Å, half at 3.77 Å and half at 6.53 Å", "energy_meV_per_magnetic_atom": -5.7}, {"order": "spins opposed in half of the Ti–Ti pairs at 3.18 Å, all at 3.46 Å, all at 3.77 Å and half at 6.53 Å", "energy_meV_per_magnetic_atom": -5.3}, {"order": "spins opposed in 1/4 of the Ti–Ti pairs at 3.18 Å, half at 3.46 Å, half at 3.77 Å and 3/4 at 6.53 Å", "energy_meV_per_magnetic_atom": -2.7}, {"order": "parallel spins", "energy_meV_per_magnetic_atom": 0}]}, "measured": ["Measurements find no magnetic order, by magnetic susceptibility, on coaligned single crystals (a spin-Peierls singlet state, dimerised below 66 K; Rotundu et al., arXiv:1710.02632, 2017)."], "ground_state": {"method": "r²SCAN+U+rVV10", "program": "dft", "energy_above_hull_meV_per_atom": 0}, "notes_on_the_results": {"notes": ["By their coarse meshes of k-points, the list's energies can be several meV off.", "Spins are opposed in half of the Ti–Ti pairs at 3.19 Å and in all at 3.41 Å. The spins form alternating (102) layers, 2.6 Å apart. The pairs that O bridges at over 140° are Ti–O–Ti at 3.77 Å (149°), all parallel.", "This is the lowest state found from ten collinear starts. The list's distances and energies, per Ti, are from rougher runs with fewer k-points, on the structure relaxed from parallel spins. With the two compared states relaxed and with the full k-points, this state lies 10.5 meV per Ti below parallel spins. The list leaves out further states, from 0.0 up.", "The electrons with a U may settle in several states, and this is the lowest that a search found in this cell. A run that starts from free atoms' orbitals, with high parallel spins, ends instead in a metal. That lies 29 meV per atom above the lowest state that a search of the orbitals finds, with both on a starting guess that a learned potential had relaxed and DFT hadn't."]}}